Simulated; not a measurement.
{"formula": "Sc2Co2Sn", "space_group": "Cmmm", "property": "plasma frequency and Fermi velocity", "method": {"name": "r²SCAN", "program": "The DFT code and BoltzTraP2 26.3.1", "known_error": "In our tests on 28 metals, its plasma frequencies missed the measured ones by 13% in the median and were mostly too high, most of all in the magnets Fe and FeSn, at 1.7 and 2.6 times the measured."}, "notes": ["BoltzTraP2 interpolated the bands from 402 irreducible k-points. The sums over the Fermi surface are at 300 K, without spin–orbit coupling. The plasma frequency is Drude's, unscreened. All electrons are taken to have one mean free path λ, which isn't calculated. Correlations that make electrons heavier are left out.", "These are the figures of the magnetic order that is given, and can change much with that order.", "The remaining notes are on the crystal's structure and ground state.", "r²SCAN puts the magnetic metals Cr, Fe and Co too low in energy beside many of their compounds, so one that has been made can seem unstable, most of all where that element is among its competing phases.", "r²SCAN can give a metal moments that are too large, or that the real one lacks, and can choose the wrong order."], "caution": "The crystal's structure or ground state is in some doubt; see the notes after the results.", "structure": {"cell": {"a": 3.708, "b": 13.7, "c": 3.45}, "sites": [["Sc", "4i", 0, 0.1361, 0], ["Co", "4j", 0, 0.3015, 0.5], ["Sn", "2c", 0.5, 0, 0.5]], "relaxed_in": "r²SCAN", "starting_structure": "a calculated one from the Alexandria database"}, "values": {"plasma_frequency_eV": 4.43, "rms_fermi_velocity_1e5_m_per_s": 5.59, "resistivity_times_mean_free_path_1e-16_ohm_m2": 15.1, "lowest_plasma_frequency_eV": 2.67, "highest_plasma_frequency_eV": 5.2, "resistivity_times_mean_free_path_along_best_axis_1e-16_ohm_m2": 10.7, "resistivity_times_mean_free_path_along_worst_axis_1e-16_ohm_m2": 40.4, "spin_polarisation_of_current_percent": 35}, "ground_state": {"method": "r²SCAN", "program": "dft", "energy_above_hull_meV_per_atom": 62, "magnetic_order": "ferromagnetic", "kind_of_order_is_decided_in_this_method": false}, "notes_on_the_results": {"notes": ["The plasma frequency is 5.20 eV along c, 4.96 along a and 2.67 along b, with a root mean square of 4.43.", "The resistivity times λ is 10.7 × 10⁻¹⁶ Ω m² along c, 12.4 along a and 40.4 along b, with a harmonic mean of 15.1.", "The mean plasma frequency is 3.64 eV for the majority spin and 2.51 eV for the minority spin, which add in squares. In these sums the two spins have 0.20 and 0.22 states per eV and atom, with root-mean-square velocities of 6.67 and 4.39 × 10⁵ m/s. With one relaxation time, the current's spin polarisation is 35%, in favour of the majority spin.", "The remaining notes are on the crystal's structure and ground state.", "The magnetic order is undecided, since the lowest states are too close to rank with confidence."]}, "run_times": {"this_property": ["r²SCAN single point with band energies, 3 runs (5 atoms, 1,080 k-points, spin-polarised): from 9 s (bands at 402 k-points) to 29 s (bands at 162 k-points) on 16 vCPUs, summing to 54 s.", "BoltzTraP2, band interpolation and Boltzmann transport, 2 runs (5 atoms, 9 bands): 9 s (162 irreducible k-points) and 11 s (402 irreducible k-points) on 4 vCPUs (AMD EPYC).", "Together these used 16 vCPU-minutes."]}}